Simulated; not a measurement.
{"formula": "Y2MoO6", "space_group": "P4_2/mnm", "property": "large polarons", "method": {"name": "r²SCAN, by Fröhlich's model and Feynman's solution of it, from the band masses, the Born charges and the vibrations at Γ", "program": "dft", "known_error": "In our tests on six simple semiconductors and halides, the electrons' coupling lay within 20% of the value that follows from measurements in five (listed by Devreese, arXiv:cond-mat/0004497) and was half of it in CuCl (whose measured phonon we took from memory), and holes, edges of d or f bands and compounds of Pb, Bi or Po weren't tested."}, "notes": ["Masses are in electron masses, at the polar phonons' energy from each band edge, and α is the Fröhlich coupling. The model leaves out short-range forces, which can trap a carrier whatever its α.", "The remaining notes are on the crystal's structure and ground state.", "The gap in r²SCAN is typically 20 to 30% too narrow, by our tests."], "caution": "Some of these results are doubtful; see the notes after them.", "values": {"electron_frohlich_coupling": 3.84, "electron_polaron_binding_meV": 308, "electron_polaron_mass_m_e": 6.0, "hole_frohlich_coupling": 3.7, "hole_polaron_binding_meV": 298, "hole_polaron_mass_m_e": 5.5, "mean_longitudinal_polar_phonon_meV": 76}, "structure": {"cell": {"a": 4.953, "c": 9.892}, "sites": [["Y", "4e", 0, 0, 0.3319], ["Mo", "2a", 0, 0, 0], ["O", "4f", 0.2741, 0.2741, 0], ["O", "8j", 0.3159, 0.3159, 0.3553]], "relaxed_in": "r²SCAN", "starting_structure": "a calculated one from the Alexandria database"}, "ground_state": {"method": "r²SCAN", "program": "dft", "energy_above_hull_meV_per_atom": 127, "magnetic_order": "none"}, "notes_on_the_results": {"notes": ["ε∞ is 4.90 and ε₀ is 33.2, and 1/ε∞ − 1/ε₀, as a mean over directions, is 0.174. The longitudinal polar modes that screen most lie between 41 and 93 meV.", "Electrons, at Γ: the conductivity mass is 2.3, and α uses ⟨√m⟩² = 2.6. Summed over the polar modes, α is 3.84, and with a mean phonon of 76 meV the length √(ħ/2mω) is 4.4 Å. The polaron is bound by 308 meV, and its mass is 6.0. So heavy a carrier, with so short a length, may really be a small polaron, which this model doesn't describe.", "Holes, at Γ: the conductivity mass is 2.4, and α uses ⟨√m⟩² = 2.4. Summed over the polar modes, α is 3.70, and with a mean phonon of 76 meV the length √(ħ/2mω) is 4.6 Å. The polaron is bound by 298 meV, and its mass is 5.5. So heavy a carrier, with so short a length, may really be a small polaron, which this model doesn't describe.", "The remaining notes are on the crystal's structure and ground state.", "The crystal lies 127 meV per atom above another structure of this formula, a measured one (COD 1533443) in space group C2/c."]}, "run_times": {"this_property": ["r²SCAN DFPT Γ-point phonons, permittivity and Born charges with their ground state (18 atoms, 64 k-points, further k-points of its own for the field's response): 32 s on 16 vCPUs (Intel Xeon).", "r²SCAN single point with band energies (18 atoms, 75 k-points, bands at 49 k-points): 4 s on 16 vCPUs (AMD EPYC).", "Together these used 9.6 vCPU-minutes."]}}